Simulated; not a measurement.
{"formula": "Co2HfGa", "space_group": "Fm-3m", "property": "surface energy and work function", "of": {"face": "(1 0 0)", "termination": "half a plane of Co, with HfGa at 1.47 Å beneath it as cut"}, "method": {"name": "r²SCAN on a slab", "program": "dft", "known_error": "In our r²SCAN tests on four faces of Fe and Ni, work functions were 0.25 to 1.0 eV too low, and Fe's mean surface energy matched measurement; other magnets' are untested."}, "notes": ["The slab was started in the crystal's magnetic order, and no other was tried at the face.", "The surface stress is rough: in our test on one face of a metal, it went from 0.8 to 1.9 N/m with the mesh and the thickness.", "The moments are sizes, for each element's outermost atoms, however deep those lie. Each is within a sphere whose radius is about 0.4 of its atom's shortest bond, so a change in that bond at the face changes the value by that alone.", "The cut leaves half of one plane on each side, and a face that ends in a whole plane can have very different values.", "The cut breaks 21.6 Co–Co (2.94 to 3.05 Å), 21.6 Co–Ga (2.61 Å), 21.6 Co–Hf (2.61 Å) and 10.8 Hf–Ga (2.94 Å) bonds per nm², for the two new faces together.", "The slab is bare and stoichiometric. A learned potential (PET-OMat) chose its cut and starting positions, from which r²SCAN relaxed it. A reconstruction may have been missed, and no other thickness was tried.", "The values leave out spin–orbit coupling.", "The remaining notes are on the crystal's structure and ground state.", "r²SCAN can give a metal moments that are too large, or that the real one lacks, and can choose the wrong order."], "caution": "The crystal's structure or ground state is in some doubt; see the notes after the results.", "values": {"surface_energy_J_per_m2": 2.61, "work_function_eV": 4.17, "tensile_surface_stress_averaged_over_directions_N_per_m": 3.4, "outer_atoms_move_out_from_slab_middle_A": {"Co": -0.15}, "moment_within_spheres_of_topmost_atoms_μB": {"Co": 1.58}, "their_moment_within_spheres_in_the_crystal_μB": {"Co": 1.21}}, "structure": {"cell": {"a": 6.02}, "sites": [["Co", "8c", 0.25, 0.25, 0.25], ["Hf", "4a", 0, 0, 0], ["Ga", "4b", 0.5, 0.5, 0.5]], "relaxed_in": "r²SCAN", "starting_structure": "a calculated one from the Materials Project", "slab": {"atoms": 32, "thickness_A": 11.8, "surface_cell": {"a": 6.09, "b": 6.09, "gamma": 90.0}}}, "ground_state": {"method": "r²SCAN", "program": "dft", "energy_above_hull_meV_per_atom": 0, "magnetic_order": "antiferromagnetic"}, "notes_on_the_results": {"notes": ["Another cut of this face gives 2.59 J/m², as the mean of its two sides.", "The remaining notes are on the crystal's structure and ground state.", "In its magnetic order, a distortion strains the crystal by up to 2.4%, which is averaged out in the structure that is given."]}, "run_times": {"this_property": ["The learned potential PET-OMat, first guess at the structure, which DFT may not use (8 atoms): 7 s on 4 vCPUs (Intel Xeon).", "The learned potential PET-OMat, screening and relaxations of candidate slabs, 3 runs (at most 96 atoms): from 29 s (1 face) to 67 s (8 faces) on 16 vCPUs, summing to 2.2 min.", "r²SCAN relaxation in a fixed cell, 6 runs (spin-polarised, cell with vacuum): from 25 s (16 atoms, 81 k-points, 4 steps) to 3.5 min (32 atoms, 36 k-points, 8 steps) on 16 vCPUs (AMD EPYC), summing to 14 min.", "r²SCAN single point, 11 runs (spin-polarised): from 17 s (8 atoms, 2,028 k-points) to 5.9 min (48 atoms, 52 k-points, cell with vacuum) on 16 vCPUs (AMD EPYC), summing to 19 min.", "Together these used 9.5 vCPU-hours.", "These runs were for 6 cuts of its faces together."]}}